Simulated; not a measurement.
{"formula": "PtCu3", "space_group": "Pm-3m", "property": "relaxed structure and ground state", "method": {"name": "r²SCAN", "program": "VASP 6.6.1", "in_general": "The crystal is relaxed with density functional theory in VASP, a plane-wave PAW code, using r²SCAN, a meta-GGA functional, with spin. DFT starts from a learned potential's guess (PET-MAD or PET-OMat) where that lies near the starting structure, and from the starting structure too where the guess goes far. A few collinear magnetic orders are tried wherever a moment survives, and the relaxation keeps the starting symmetry unless such an order lowers it. All this is at 0 K, for perfectly ordered crystals, without zero-point energy, spin–orbit coupling, a Hubbard U or long-range dispersion forces. VASP gives the energies, forces and stresses, and our own optimiser moves the atoms and the cell, with the stress corrected for the finite cutoff."}, "structure": {"cell": {"a": 3.682}, "sites": [["Pt", "1a", 0, 0, 0], ["Cu", "3c", 0, 0.5, 0.5]], "relaxed_in": "r²SCAN", "starting_structure": "a calculated one from the Materials Project", "before_relaxation": {"space_group": "Pm-3m", "cell": {"a": 3.683}, "sites": [["Pt", "1a", 0, 0, 0], ["Cu", "3c", 0, 0.5, 0.5]]}}, "values": {"volume_Å3_per_atom": 12.48, "density_g_per_cm3": 12.83, "formation_energy_eV_per_atom": -0.161, "cohesive_energy_eV_per_atom": 4.49, "band_gap_eV": 0.0, "magnetic_order": "none"}, "notes_on_the_results": {"notes": ["Relaxed PtCu₃: space group Pm-3m, 4 atoms in the primitive cell, 12.48 Å³ per atom, 12.83 g/cm³", "Neighbours: Pt has 12 Cu at 2.60 Å [cuboctahedron]. Cu has 4 Pt at 2.60 Å and 8 Cu at 2.60 Å [cuboctahedron]. The shortest Pt–Pt distance is 3.68 Å.", "Formation energy: −0.161 eV per atom, from fcc Pt (space group Fm-3m) and fcc Cu (space group Fm-3m).", "Cohesive energy: 4.49 eV per atom, from free atoms. The elements' own are Pt 5.65, Cu 3.89. These all leave out spin–orbit coupling, which usually lowers a free atom's energy more than a bound one's, and so would probably lower the crystal's cohesive energy by up to about 0.13 eV per atom.", "Magnetism: no moments. No lower state came from starting with parallel spins.", "Band gap (r²SCAN): none, so it is a metal. The density of states at the Fermi level, averaged over about 0.1 eV, is 0.38 per eV per atom."]}, "run_times": {"this_calculation": ["VASP, r²SCAN single point, 3 runs (4 atoms, light settings): from 18 s (5×5×5 k-mesh, spin-polarised) to 36 s (500 k-points) on 4 vCPUs, summing to 88 s.", "The learned potential PET-OMat, finite-difference Hessian to precondition DFT's relaxation, 2 runs (4 atoms): 8 s each on 4 vCPUs (AMD EPYC).", "VASP, r²SCAN relaxation, 2 runs (4 atoms, 2 steps): 42 s (500 k-points) and 2.4 min (2,000 k-points) on 4 vCPUs (AMD EPYC).", "VASP, r²SCAN single point with band energies (4 atoms, 864 k-points, bands at 91 k-points): 65 s on 4 vCPUs (AMD EPYC).", "Together these used 24 vCPU-minutes."]}}